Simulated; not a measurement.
{"formula": "BaCu2Se2", "space_group": "Fddd", "property": "effective masses", "method": {"name": "r²SCAN without spin–orbit coupling or phonons, as the bare bands' conductivity masses, averaged over each edge's carriers at 300 K", "program": "The DFT code and BoltzTraP2 26.3.1", "known_error": "In our tests against HSE06 with spin–orbit coupling, r²SCAN's mean masses were 8% off for the electrons of 12 semiconductors and 13% off for the holes of nine, which were mostly too light."}, "notes": ["A carrier's mass is the harmonic mean over directions.", "The distance to the next band is the least at one k-point, among the states within 0.1 eV of the edge.", "The remaining notes are on the crystal's structure and ground state.", "r²SCAN puts Cu's and Ag's filled d levels too high, so such a compound's gap is typically 0.6 to 1.1 eV too narrow, and can close."], "structure": {"origin_choice": 2, "cell": {"a": 7.817, "b": 10.705, "c": 10.86}, "sites": [["Ba", "8a", 0.125, 0.125, 0.125], ["Cu", "16f", 0.125, 0.5078, 0.125], ["Se", "16g", 0.125, 0.125, 0.4251]], "relaxed_in": "r²SCAN", "starting_structure": "a calculated one from the Alexandria database"}, "values": {"electron_mass_mₑ": 0.2, "electron_masses_by_direction_mₑ": {"along c": 0.17, "along a": 0.21, "along b": 0.24}, "electron_density_of_states_mass_mₑ": 0.19, "effective_density_of_conduction_states_at_300_K_per_cm3": 2.1e+18, "conduction_bottom_at": "Γ", "distance_to_the_next_conduction_band_eV": 0.26, "hole_mass_mₑ": 0.77, "hole_masses_by_direction_mₑ": {"along a": 0.35, "along c": 1.4, "along b": 3.3}, "hole_density_of_states_mass_mₑ": 1.5, "effective_density_of_valence_states_at_300_K_per_cm3": 4.8e+19, "valence_top_at": "Γ", "distance_to_the_next_valence_band_eV": 0.03}, "ground_state": {"method": "r²SCAN", "program": "dft", "energy_above_hull_meV_per_atom": 62, "magnetic_order": "none"}, "notes_on_the_results": {"notes": ["The remaining notes are on the crystal's structure and ground state.", "Another structure of this formula, a measured one (COD 1521194) in space group Pnma, lies 61 meV per atom below the crystal."]}, "run_times": {"this_property": ["r²SCAN single point with band energies (10 atoms, 45 k-points, bands at 57 k-points): 18 s on 4 vCPUs (AMD EPYC).", "r²SCAN single point with band energies, 5 runs (10 atoms, 45 k-points): from 12 s (bands at 229 k-points) to 25 s (bands at 320 k-points) on 16 vCPUs (AMD EPYC), summing to 91 s.", "BoltzTraP2, band interpolation and Boltzmann transport (10 atoms, 6 bands, 758 irreducible k-points): 25 s on 4 vCPUs (AMD EPYC).", "Together these used 27 vCPU-minutes."]}}